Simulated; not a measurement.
{"formula": "MgNiF6", "space_group": "R-3", "property": "Bader charges", "method": {"name": "r²SCAN+U (U = 2.4 eV on Ni), with Bader's analysis of the density", "program": "our DFT code", "known_error": "In our tests on over 100 crystals, our DFT code's and VASP's mean charges of an element differed by 0.01 e in the median, and by about 0.3 e at most, in perchlorates, where our DFT code's match a calculation with all the electrons."}, "notes": ["A Bader charge is not an oxidation state: in a salt it's usually smaller, and in an alloy it also counts how the atoms share the space.", "Our own script averages the atoms' charges, and gives any maximum of the density on a bond between two like atoms of a non-metal or metalloid to those atoms.", "The remaining notes are on the crystal's structure and ground state.", "In a compound of low-spin Fe, Co or Ni without moments, the gap in r²SCAN+U can be too wide as well as too narrow."], "values": {"mean_charges_e": {"Mg": 1.81, "Ni": 1.93, "F": -0.62}, "mean_basin_volumes_Å3": {"Mg": 4.6, "Ni": 6.0, "F": 12.9}}, "structure": {"cell": {"a": 4.831, "c": 13.021}, "sites": [["Mg", "3a", 0, 0, 0], ["Ni", "3b", 0, 0, 0.5], ["F", "18f", 0.0193, 0.3086, 0.5789]], "relaxed_in": "r²SCAN+U (U = 2.4 eV on Ni)", "starting_structure": "a calculated one from the Materials Project"}, "ground_state": {"method": "r²SCAN+U", "program": "our DFT code", "energy_above_hull_meV_per_atom": 0, "magnetic_order": "none"}, "run_times": {"this_property": ["Our DFT code, r²SCAN+U single point with Bader charges (8 atoms, 448 k-points): 11 s on 4 vCPUs (AMD EPYC)."]}}